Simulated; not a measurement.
{"formula": "C16H17NO2", "space_group": "P-1", "property": "electric field gradients and quadrupole couplings", "method": {"name": "r²SCAN+rVV10", "program": "dft", "known_error": "In our tests on 74 crystals, 83 quadrupole couplings of various elements lay typically 10% from the measured ones, and within 25% four times in five, though small ones can be far off."}, "notes": ["The gradients are for atoms at rest. Vzz is the tensor's principal value of largest size. A coupling is the size of eQVzz/h, for the isotope's tabulated quadrupole moment Q (Stone, IAEA, INDC(NDS)-0833, 2021). A site's number counts its element's sites in the structure's order.", "Our tests had no ²H, and no ¹⁴N in a molecule. Where water or a CH₃, NH₃ or NH₄ group turns, a measured coupling is an average, and can be far smaller.", "The remaining notes are on the crystal's structure and ground state.", "In a crystal of molecules, the gap in r²SCAN+rVV10 was typically 35 to 45% narrower than by G₀W₀ in our tests."], "caution": "Some of these results are doubtful; see the notes after them.", "values": {"sites": {"C1": {"Vzz_1e21_V_per_m2": 0.6, "asymmetry": 0.53}, "C2": {"Vzz_1e21_V_per_m2": 1.2, "asymmetry": 0.52}, "C3": {"Vzz_1e21_V_per_m2": 3.57, "asymmetry": 0.97}, "C4": {"Vzz_1e21_V_per_m2": 0.64, "asymmetry": 0.56}, "C5": {"Vzz_1e21_V_per_m2": 0.49, "asymmetry": 0.63}, "C6": {"Vzz_1e21_V_per_m2": 1.05, "asymmetry": 0.18}, "C7": {"Vzz_1e21_V_per_m2": -3.38, "asymmetry": 0.28}, "C8": {"Vzz_1e21_V_per_m2": -2.94, "asymmetry": 0.37}, "C9": {"Vzz_1e21_V_per_m2": 2.72, "asymmetry": 0.42}, "C10": {"Vzz_1e21_V_per_m2": 1.22, "asymmetry": 0.52}, "C11": {"Vzz_1e21_V_per_m2": -0.59, "asymmetry": 0.57}, "C12": {"Vzz_1e21_V_per_m2": 2.35, "asymmetry": 0.34}, "C13": {"Vzz_1e21_V_per_m2": 2.65, "asymmetry": 0.13}, "C14": {"Vzz_1e21_V_per_m2": 4.73, "asymmetry": 0.21}, "C15": {"Vzz_1e21_V_per_m2": 2.77, "asymmetry": 0.18}, "C16": {"Vzz_1e21_V_per_m2": 2.99, "asymmetry": 0.04}, "H1": {"Vzz_1e21_V_per_m2": 2.78, "asymmetry": 0.02, "isotope": "2H", "quadrupole_coupling_size_MHz": 0.192, "highest_NQR_line_MHz": 0.145}, "H2": {"Vzz_1e21_V_per_m2": 2.77, "asymmetry": 0.02, "isotope": "2H", "quadrupole_coupling_size_MHz": 0.192, "highest_NQR_line_MHz": 0.145}, "H3": {"Vzz_1e21_V_per_m2": 2.74, "asymmetry": 0.02, "isotope": "2H", "quadrupole_coupling_size_MHz": 0.19, "highest_NQR_line_MHz": 0.143}, "H4": {"Vzz_1e21_V_per_m2": 2.81, "asymmetry": 0.03, "isotope": "2H", "quadrupole_coupling_size_MHz": 0.194, "highest_NQR_line_MHz": 0.147}, "H5": {"Vzz_1e21_V_per_m2": 2.75, "asymmetry": 0.04, "isotope": "2H", "quadrupole_coupling_size_MHz": 0.19, "highest_NQR_line_MHz": 0.145}, "H6": {"Vzz_1e21_V_per_m2": 2.8, "asymmetry": 0.02, "isotope": "2H", "quadrupole_coupling_size_MHz": 0.193, "highest_NQR_line_MHz": 0.146}, "H7": {"Vzz_1e21_V_per_m2": 2.85, "asymmetry": 0.04, "isotope": "2H", "quadrupole_coupling_size_MHz": 0.197, "highest_NQR_line_MHz": 0.15}, "H8": {"Vzz_1e21_V_per_m2": 2.81, "asymmetry": 0.03, "isotope": "2H", "quadrupole_coupling_size_MHz": 0.194, "highest_NQR_line_MHz": 0.147}, "H9": {"Vzz_1e21_V_per_m2": 2.93, "asymmetry": 0.04, "isotope": "2H", "quadrupole_coupling_size_MHz": 0.202, "highest_NQR_line_MHz": 0.154}, "H10": {"Vzz_1e21_V_per_m2": 2.82, "asymmetry": 0.04, "isotope": "2H", "quadrupole_coupling_size_MHz": 0.195, "highest_NQR_line_MHz": 0.148}, "H11": {"Vzz_1e21_V_per_m2": 2.79, "asymmetry": 0.04, "isotope": "2H", "quadrupole_coupling_size_MHz": 0.193, "highest_NQR_line_MHz": 0.146}, "H12": {"Vzz_1e21_V_per_m2": 2.64, "asymmetry": 0.03, "isotope": "2H", "quadrupole_coupling_size_MHz": 0.182, "highest_NQR_line_MHz": 0.138}, "H13": {"Vzz_1e21_V_per_m2": 2.72, "asymmetry": 0.03, "isotope": "2H", "quadrupole_coupling_size_MHz": 0.188, "highest_NQR_line_MHz": 0.142}, "H14": {"Vzz_1e21_V_per_m2": 2.89, "asymmetry": 0.07, "isotope": "2H", "quadrupole_coupling_size_MHz": 0.2, "highest_NQR_line_MHz": 0.153}, "H15": {"Vzz_1e21_V_per_m2": 2.91, "asymmetry": 0.05, "isotope": "2H", "quadrupole_coupling_size_MHz": 0.201, "highest_NQR_line_MHz": 0.153}, "H16": {"Vzz_1e21_V_per_m2": 2.68, "asymmetry": 0.04, "isotope": "2H", "quadrupole_coupling_size_MHz": 0.185, "highest_NQR_line_MHz": 0.141}, "H17": {"Vzz_1e21_V_per_m2": 2.75, "asymmetry": 0.06, "isotope": "2H", "quadrupole_coupling_size_MHz": 0.19, "highest_NQR_line_MHz": 0.145}, "O1": {"Vzz_1e21_V_per_m2": -17.0, "asymmetry": 0.14, "isotope": "17O", "quadrupole_coupling_size_MHz": 10.5, "highest_NQR_line_MHz": 3.14}, "O2": {"Vzz_1e21_V_per_m2": -17.8, "asymmetry": 0.17, "isotope": "17O", "quadrupole_coupling_size_MHz": 11.0, "highest_NQR_line_MHz": 3.28}, "N": {"Vzz_1e21_V_per_m2": -6.08, "asymmetry": 0.07, "Vzz_axis": "at 89° to its shortest bond (to C)", "isotope": "14N", "quadrupole_coupling_size_MHz": 3.0, "highest_NQR_line_MHz": 2.3}}}, "structure": {"cell": {"a": 7.748, "b": 9.287, "c": 9.909, "alpha": 107.06, "beta": 102.87, "gamma": 107.68}, "sites": [["C", "2i", 0.0284, 0.022, 0.1922], ["C", "2i", 0.1483, 0.4819, 0.6813], ["C", "2i", 0.158, 0.5596, 0.8398], ["C", "2i", 0.1683, 0.05, 0.7925], ["C", "2i", 0.1743, 0.9313, 0.6514], ["C", "2i", 0.1983, 0.2153, 0.7762], ["C", "2i", 0.2453, 0.3489, 0.9224], ["C", "2i", 0.2707, 0.5806, 0.1026], ["C", "2i", 0.2712, 0.7309, 0.1843], ["C", "2i", 0.3159, 0.3413, 0.0594], ["C", "2i", 0.3297, 0.072, 0.9283], ["C", "2i", 0.3322, 0.486, 0.1749], ["C", "2i", 0.3344, 0.7839, 0.3402], ["C", "2i", 0.3681, 0.2078, 0.0737], ["C", "2i", 0.3909, 0.5398, 0.331], ["C", "2i", 0.3928, 0.6901, 0.4137], ["H", "2i", 0.0419, 0.9413, 0.0935], ["H", "2i", 0.0091, 0.3789, 0.6175], ["H", "2i", 0.0501, 0.1398, 0.1826], ["H", "2i", 0.0629, 0.9145, 0.5515], ["H", "2i", 0.0675, 0.2007, 0.6942], ["H", "2i", 0.1448, 0.0433, 0.2912], ["H", "2i", 0.1581, 0.5742, 0.6335], ["H", "2i", 0.1488, 0.8122, 0.6592], ["H", "2i", 0.2245, 0.8043, 0.1302], ["H", "2i", 0.263, 0.4394, 0.6728], ["H", "2i", 0.3149, 0.9765, 0.6387], ["H", "2i", 0.3147, 0.2463, 0.7301], ["H", "2i", 0.3006, 0.9573, 0.9454], ["H", "2i", 0.3368, 0.9013, 0.4054], ["H", "2i", 0.4334, 0.4633, 0.3838], ["H", "2i", 0.4654, 0.0998, 0.9049], ["H", "2i", 0.4389, 0.7346, 0.5355], ["O", "2i", 0.118, 0.6779, 0.8805], ["O", "2i", 0.447, 0.2084, 0.1963], ["N", "2i", 0.2188, 0.4953, 0.9459]], "relaxed_in": "r²SCAN+rVV10", "starting_structure": "a measured one from the Crystallography Open Database"}, "ground_state": {"method": "r²SCAN+rVV10", "program": "dft", "energy_above_hull_meV_per_atom": 139, "magnetic_order": "none"}, "notes_on_the_results": {"notes": ["By Löwdin's projections, N's p orbital along the axis of Vzz holds 1.50 electrons, and the two across it 1.19 each on average. These counts move charge from anions to cations, so they compare only between sites with like neighbours, and to about 0.03 electron. In our tests such counts followed large changes of a gradient, but not always those of about 10%.", "Where the asymmetry is near 1, Vzz's sign and axis say little.", "The remaining notes are on the crystal's structure and ground state.", "Its volume ends 7% smaller than in the measured structure from which it began. The calculation leaves out thermal and zero-point expansion."]}, "run_times": {"this_property": ["r²SCAN+rVV10 single point with electric field gradients (72 atoms, 80 k-points): 29 s on 16 vCPUs (AMD EPYC).", "r²SCAN+rVV10 single point (72 atoms, 80 k-points): 34 s on 16 vCPUs (AMD EPYC).", "Together these used 17 vCPU-minutes."]}}